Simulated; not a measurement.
{"formula": "SrGeO3", "space_group": "Pm-3m", "property": "the elastic constants, and the bulk, shear and Young's moduli", "method": {"name": "small strains, starting from the crystal as relaxed in r²SCAN+D3", "program": "our DFT code", "run_in": "r²SCAN+D3", "as_run": ["Our DFT code strained the relaxed crystal, in r²SCAN+D3."], "in_general": "The cell is strained slightly along each independent direction, its atoms are relaxed, and the elastic constants are read from the stresses, in the ground state's own method and magnetic order. The moduli are Hill's means for a dense polycrystal at 0 K. They say how a perfect crystal gives at first, and nothing of when it yields or breaks. Our DFT code, VASP or ABINIT gives the forces and stresses, and our own scripts fit the constants to them. Outside our DFT code they also relax the atoms, and they correct VASP's stress for its cutoff."}, "notes": ["Our DFT code strained the relaxed crystal, in r²SCAN+D3."], "values": {"bulk_modulus_in_GPa": 198, "shear_modulus_in_GPa": 140, "Young's_modulus_in_GPa": 341}, "structure": {"cell": {"a": 3.791}, "sites": [["Sr", "1a", 0, 0, 0], ["Ge", "1b", 0.5, 0.5, 0.5], ["O", "3c", 0, 0.5, 0.5]], "relaxed_in": "r²SCAN+D3", "starting_structure": "a measured one from the Crystallography Open Database"}, "notes_on_the_results": {"notes": ["Elastic constants in GPa (atoms relaxed under strains of about 1%): C₁₁ = 343, C₁₂ = 126, C₄₄ = 167.", "A polycrystal, by Hill's mean: bulk modulus 198 GPa, shear modulus 140 GPa, Young's modulus 341 GPa, Poisson's ratio 0.21."]}, "run_times": {"this_calculation": ["Our DFT code, r²SCAN+D3 relaxation in a fixed cell for the elastic constants, 2 runs (5 atoms, 500 k-points, 1 step): 6 s each on 4 vCPUs (AMD EPYC)."]}}